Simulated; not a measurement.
{"formula": "Nd4Cu(TeO3)5Cl3", "space_group": "C2", "property": "relaxed structure and formation energy", "method": {"name": "r²SCAN", "program": "our DFT code", "known_error": "On compounds of trivalent lanthanides with 4f in the core in our tests, it missed measured volumes by 1.5% and five formation enthalpies by 0.1 eV per atom on average. Its competing phases and elements may have used any of our builds. Put on one zero, their energies agreed within 0.13 meV per atom in nine of ten, but about one magnetic run in fifty ended in another state."}, "notes": ["A learned potential took the relaxation's first steps, and DFT finished it. No distortion of lower symmetry was looked for, except any that an order of spins or orbitals brings, so the crystal may be unstable against one.", "The values with spin–orbit coupling rest on a further run, with no atom moved. All the others leave it out. In our tests on six compounds, our DFT code and VASP differed by 0.01 eV per atom on average in the coupling's effect on the formation energy.", "The hull is built from a list of measured and predicted phases of these elements, in the same method. Most of those were relaxed by a learned potential and then loosely by DFT, which in a few left the potential's cell as it was.", "A label such as Nd1 counts that element's sites, in the structure's order.", "Our list of phases has no other structure of this formula, so none was compared.", "Nd is calculated as trivalent, with its 4f electrons held in the core, so their moment and levels are left out. Its PAW file is pslibrary's, regenerated with an added f projector that was set by agreement with VASP.", "r²SCAN puts Cu's and Ag's filled d levels too high, so such a compound's gap is typically 0.8 to 1.5 eV too narrow, and can close.", "Its values with spin–orbit coupling are our DFT code's without it, plus the changes that VASP finds in r²SCAN, since our DFT code can't add it with our PAW files that hold 4f electrons in the core."], "structure": {"cell": {"a": 23.087, "b": 5.687, "c": 17.774, "beta": 125.01}, "sites": [["Nd", "2a", 0, 0, 0], ["Nd", "2b", 0, 0.0528, 0.5], ["Nd", "4c", 0.0802, 0.4937, 0.1979], ["Nd", "4c", 0.0908, 0.5086, 0.426], ["Nd", "4c", 0.2093, 0.9968, 0.6292], ["Cu", "4c", 0.2063, 0.2722, 0.9103], ["Te", "4c", 0.0042, 0.9647, 0.733], ["Te", "4c", 0.0952, 0.5605, 0.9778], ["Te", "4c", 0.1091, 0.512, 0.6477], ["Te", "4c", 0.192, 0.9587, 0.1865], ["Te", "4c", 0.2039, 0.1013, 0.4113], ["Cl", "4c", 0.0996, 0.4781, 0.8229], ["Cl", "4c", 0.1893, 0.067, 0.7784], ["Cl", "4c", 0.1947, -0.0093, 0.996], ["O", "4c", 0.0129, 0.9029, 0.3828], ["O", "4c", 0.016, 0.4012, 0.594], ["O", "4c", 0.0222, 0.7723, 0.8968], ["O", "4c", 0.0289, 0.3136, 0.9366], ["O", "4c", 0.0568, 0.2239, 0.3006], ["O", "4c", 0.0664, 0.7387, 0.2971], ["O", "4c", 0.0879, 0.6765, 0.0743], ["O", "4c", 0.0946, 0.7598, 0.5661], ["O", "4c", 0.1102, 0.1322, 0.1524], ["O", "4c", 0.1168, 0.288, 0.5741], ["O", "4c", 0.1799, 0.3961, 0.3522], ["O", "4c", 0.1839, 0.2034, 0.4949], ["O", "4c", 0.1883, 0.7202, 0.2574], ["O", "4c", 0.2005, 0.7064, 0.5188], ["O", "4c", 0.2414, 0.6268, 0.7058]], "relaxed_in": "r²SCAN", "before_relaxation": {"source": "a measured one from the Crystallography Open Database", "space_group": "C2", "cell": {"a": 22.993, "b": 5.663, "c": 17.719, "beta": 124.94}, "sites": [["Nd", "2a", 0, 0, 0], ["Nd", "2b", 0, 0.0519, 0.5], ["Nd", "4c", 0.0802, 0.492, 0.199], ["Nd", "4c", 0.0909, 0.5096, 0.4269], ["Nd", "4c", 0.2096, 0.9966, 0.6291], ["Cu", "4c", 0.2072, 0.282, 0.9134], ["Te", "4c", 0.0045, 0.9656, 0.7331], ["Te", "4c", 0.0947, 0.5597, 0.978], ["Te", "4c", 0.1086, 0.512, 0.6473], ["Te", "4c", 0.1925, 0.9589, 0.1882], ["Te", "4c", 0.2037, 0.0979, 0.4116], ["Cl", "4c", 0.0977, 0.4842, 0.8198], ["Cl", "4c", 0.1898, 0.0618, 0.7769], ["Cl", "4c", 0.1916, 0.0041, 0.9981], ["O", "4c", 0.0107, 0.9, 0.3814], ["O", "4c", 0.0152, 0.4, 0.5932], ["O", "4c", 0.0221, 0.7737, 0.8975], ["O", "4c", 0.0295, 0.3102, 0.936], ["O", "4c", 0.0568, 0.2231, 0.3015], ["O", "4c", 0.0662, 0.7377, 0.2978], ["O", "4c", 0.0878, 0.6729, 0.0748], ["O", "4c", 0.0944, 0.7588, 0.5656], ["O", "4c", 0.1104, 0.1321, 0.1522], ["O", "4c", 0.1172, 0.2857, 0.5744], ["O", "4c", 0.1803, 0.3953, 0.3517], ["O", "4c", 0.1838, 0.2047, 0.4954], ["O", "4c", 0.1882, 0.7228, 0.2587], ["O", "4c", 0.2001, 0.7053, 0.5179], ["O", "4c", 0.2402, 0.6248, 0.7042]]}}, "values": {"formation_energy_eV_per_atom": -2.117, "energy_above_hull_meV_per_atom": 0, "band_gap_eV": 1.66, "gap_is_direct": false, "least_direct_gap_eV": 1.75, "density_g_per_cm3": 5.65, "volume_Å3_per_atom": 17.07, "magnetic_order_without_4f_moments": "none", "formation_energy_with_spin_orbit_eV_per_atom": -2.106, "band_gap_with_spin_orbit_eV": 1.57, "least_direct_gap_with_spin_orbit_eV": 1.65, "dimensions_of_bonding": 3, "is_polar": true, "nearest_neighbours_Å": {"Te–O": 1.88, "Cu–Cl": 2.27, "Nd–O": 2.36}, "neighbours": {"Nd1, Nd2 and Nd3": "8 O at 2.40 to 2.67 Å", "Nd4": "8 O at 2.36 to 2.83 Å [1 more O at 3.08 Å]", "Nd5": "7 O at 2.38 to 2.58 Å and 1 Cl at 2.97 Å", "Cu": "4 Cl at 2.27 to 2.44 Å [CuCl₄ tetrahedron, angles 94 to 120°]", "Te1, Te2, Te3, Te4 and Te5": "3 O at 1.88 to 1.93 Å [TeO₃ trigonal pyramid]", "Cl1": "1 Cu at 2.34 Å", "Cl2": "1 Cu at 2.44 Å and 1 Nd at 2.97 Å", "Cl3": "2 Cu at 2.27 and 2.33 Å (114° apart)", "O1, O2, O3, O4, O5, O6, O7, O9, O11, O12, O13 and O14": "1 Te at 1.88 to 1.93 Å and 2 Nd at 2.36 to 2.70 Å", "O8 and O10": "1 Te at 1.91 Å and 3 Nd at 2.42 to 2.83 Å", "O15": "1 Te at 1.89 Å and 1 Nd at 2.38 Å"}, "shortest_distances_of_other_pairs_Å": {"Cu–Cu": 3.87, "Nd–Nd": 3.92}, "lowest_mixture_of_other_formulas": [{"formula": "Nd(TeO3)Cl", "space_group": "Pnma", "share_of_atoms": 0.643, "formation_energy_eV_per_atom": -2.285, "structure_is_by_analogy": true}, {"formula": "Nd2Te4O11", "space_group": "C2/c", "share_of_atoms": 0.304, "formation_energy_eV_per_atom": -1.96, "structure_is_from": "the Materials Project"}, {"formula": "CuO", "space_group": "C2/c", "share_of_atoms": 0.036, "formation_energy_eV_per_atom": -0.771, "structure_is_from": "the Materials Project"}, {"formula": "Cu", "share_of_atoms": 0.018}], "energy_above_that_mixture_meV_per_atom": -26}, "measured": ["Measured at an unlisted temperature: a = 22.993 Å, b = 5.663 Å, c = 17.719 Å and β = 124.94° (Shen and Mao, Inorganic Chemistry, 2005; COD 4309286). The relaxed volume is 1.1% larger. In the measured cell, the relaxed fractional coordinates put every atom within 0.13 Å of its measured place.", "Measured: volume 16.89 Å³/atom (293 K, diffraction)."], "notes_on_the_results": {"notes": ["Through its 0 to 1 Cl and 7 to 8 O, each Nd shares edges with 4 to 6 Nd and 1 to 2 Te, and corners with 0 to 1 Cu and 4 to 6 Te. Through its 4 Cl, Cu shares corners with 1 Nd and 2 Cu (Cu–Cl–Cu 114°). Through its 3 O, each Te shares edges with 0 to 2 Nd, and corners with 2 to 5 Nd.", "The formation energy is relative to double hcp Nd, fcc Cu, trigonal Te, Cl₂ molecules and O₂ molecules.", "The relaxed crystal is itself among the listed phases, one from the Materials Project, and the Materials Project or the COD lists a sample in its space group.", "Holding 4f in the core leaves false steps in formation energy from one lanthanide to the next. In our tests against measurement, and relative to La₂O₃, the sesquioxides in plain r²SCAN are bound too weakly by 0.4 eV for each Pr, 0.25 for Nd and 0.1 for Sm, and too strongly by up to 0.1 for Tb to Er and 0.2 for Tm. Gd's and Lu's, with 4f in the valence, are 0.15 and 0.2 too weak on that scale. The steps are smaller in alloys. The energy above the hull mostly cancels these steps. r²SCAN binds monovalent Cu in halides too weakly against divalent Cu and the metal, by 0.3 to 0.5 eV for each Cu atom in our tests against measurement. So it makes the real CuCl, CuBr and CuI unstable, and halides with less Cu too stable. A frozen 4f shell overstates the lanthanides' contraction. In our r²SCAN tests against measured cells, insulators' volumes were typically 2% too large with Pr or Nd and 1 to 2% too small with Dy to Tm, against 0.5% too large with Y, La or Lu.", "No moments survive from a start with parallel spins.", "The band gap is indirect, from the zone-boundary point k = (0, 0, 0.5) to a point near k = (0, 0.49, 0). The least direct gap lies at a point near k = (0, 0.44, 0). Here k is in the reciprocal axes of the conventional cell.", "In VASP's r²SCAN, the gap with spin–orbit coupling is 1.55 eV, against 1.64 eV without it."]}, "run_times": {"relaxation_and_ground_state": ["The learned potential PET-OMat, first guess at the structure, which DFT may not use (56 atoms): 21 s on 4 vCPUs (AMD EPYC).", "Our DFT code, r²SCAN single point, 2 runs (56 atoms): 39 s (16 k-points, spin-polarised) and 2.0 min (48 k-points) on 16 vCPUs.", "Our DFT code, r²SCAN relaxation (56 atoms, 16 k-points, 8 steps): 2.4 min on 16 vCPUs (Intel Xeon).", "Our DFT code, r²SCAN single point with band energies, 2 runs (56 atoms, 16 k-points): 58 s (bands at 25 k-points) and 84 s (bands at 60 k-points) on 16 vCPUs (AMD EPYC)."]}}